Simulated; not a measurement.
{"formula": "Sr2Zn5Ga3", "space_group": "P-4m2", "property": "orbital make-up of the electronic states", "method": {"name": "r²SCAN, with Löwdin's projections of the states", "program": "our DFT code", "known_error": "In our tests on 61 crystals, our DFT code and VASP agreed within 0.05 eV on a centre and 1 point on a share nine times in ten, but another choice of orbitals often changes a share by 10 to 60% of itself, and typically moves a centre by 0.1 eV, or by 0.3 for an early metal's d and 0.7 for a metal's p."}, "notes": ["Our DFT code projects the states on free atoms' orbitals, made orthogonal by Löwdin's method, and our own script averages over energy, so counts and shares are approximate.", "A shell's centre is the mean energy of the middle 80% of its filled states, over all its element's atoms, and its marks are the means around their 10% and 90% points. Its count includes its share of the bonds, so a formally empty shell has one too.", "In our tests against measurement (in arXiv:1505.05245 and arXiv:2007.11150), r²SCAN put the d states of Zn and Cd 1.6 to 3.2 eV too high.", "Energies are from the Fermi level, and states are counted down to −17 eV. A shell may have gaps between its marks, so its centre is a mean and needn't be a level. Weight in a distant band can pull a mark far out, and the centre too.", "Densities of states are of both spins, and are converged to about 5%, except beside narrow peaks and in dips. Those at the Fermi level are averaged over about 0.1 eV, so beside a steep edge they take in its tail.", "The rest of the states lies in shells that aren't named, such as most elements' outer s, or in no orbital, as between the atoms. Most metals' empty p shells aren't projected on, so their neighbours' counts and shares take in part of that weight.", "The empty d shell of Sr is projected on for the shares, and not for the counts.", "The d shell of Sr is wide enough to take in part of the neighbours' states, so its weight at the Fermi level can be too high."], "values": {"filled_shells": {"Zn 3d": {"electrons_per_atom": 10.0, "centre_eV": -7.38, "lower_mark_eV": -7.8, "upper_mark_eV": -6.9}, "Ga 4s": {"electrons_per_atom": 1.3, "centre_eV": -6.39, "lower_mark_eV": -9.3, "upper_mark_eV": -2.2}, "Ga 4p": {"electrons_per_atom": 2.8, "centre_eV": -2.81, "lower_mark_eV": -7.2, "upper_mark_eV": -0.6}}, "states_at_the_fermi_level_per_eV_per_atom": 0.43, "mean_states_per_eV_per_atom_in_ranges_from_the_fermi_level": {"−1.5 to 0 eV": 0.41, "−0.3 to 0 eV": 0.46, "0 to 0.3 eV": 0.38, "0 to 1.5 eV": 0.31}, "shares_at_the_fermi_level_percent": {"Sr 4d": 32, "Ga 4p": 28, "Ga 4s": 3, "Zn 3d": 1, "the rest": 35}, "states_at_the_fermi_level_per_eV_per_atom_of_its_element": {"Sr 4d": 0.68, "Zn 3d": 0.01, "Ga 4s": 0.048, "Ga 4p": 0.4}}, "structure": {"cell": {"a": 4.35, "c": 10.655}, "sites": [["Sr", "2g", 0, 0.5, 0.2489], ["Zn", "1a", 0, 0, 0], ["Zn", "1b", 0.5, 0.5, 0], ["Zn", "1c", 0.5, 0.5, 0.5], ["Zn", "2g", 0, 0.5, 0.8752], ["Ga", "1d", 0, 0, 0.5], ["Ga", "2g", 0, 0.5, 0.636]], "relaxed_in": "r²SCAN", "starting_structure": "a calculated one from the Alexandria database"}, "ground_state": {"method": "r²SCAN", "program": "our DFT code", "energy_above_hull_meV_per_atom": 45, "magnetic_order": "none"}, "notes_on_the_results": {"notes": ["Within 1.5 eV of the Fermi level the density of states, per eV and atom and averaged over about 0.1 eV, is highest (0.52) at −0.45 eV. It stays above half of that from −2.73 to +1.08 eV, which reaches beyond those 1.5 eV. Within 1.5 eV of the Fermi level it is lowest (0.22) at the upper end of that range."]}, "run_times": {"this_property": ["Our DFT code, r²SCAN single point with density of states, 2 runs (10 atoms, 256 k-points, 1,575-point k-mesh for the density of states): 28 to 32 s each on 16 vCPUs (AMD EPYC).", "Of these, the runs added for the analysis of the shells (methods run: r²SCAN) used 8.5 vCPU-minutes.", "Of these, the runs added for the analysis of the Fermi level (methods run: r²SCAN) used 7.5 vCPU-minutes.", "A calculation may also rest on runs that weren't added for it."]}}